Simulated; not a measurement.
{"material": "amorphous Zr₅₀Mo₃₈N₁₂", "nominal_atomic_percent": {"Mo": 38.0, "N": 12.0, "Zr": 50.0}, "how_its_cells_were_made": "The learned potential PET-MAD-S 1.6 cooled 6 melts of about 100 atoms (starting temperature 3500 to 3900 K) at 77 to 86 K/ps, with its pressure corrected to DFT's, to 45% of their starting temperature, and then to 300 K in a few ps. VASP, in r²SCAN at one k-point, without spin, then relaxed each glass's atoms and volume at 0 K. Springs keep nitrogen atoms from pairing while a cell is hot, so a real melt might lose that nitrogen as gas. So fast a quench leaves more disorder than a real glass has, and the composition may really crystallise or unmix.", "cell": "Number 3 of 6. One cell's values scatter about the glass's.", "atoms_in_the_cell": {"Mo": 38, "N": 12, "Zr": 50}, "structure": {"method": "A learned potential's quench, relaxed in r²SCAN by VASP.", "cubic_cell_side_angstrom": 12.24, "positions_angstrom": {"Mo": [[1.04, 8.29, 6.7], [10.17, 11.4, 9.95], [9.99, 5.95, 2.32], [2.99, 8.63, 1.97], [9.07, 10.43, 7.81], [5.86, 8.44, 3.12], [7.29, 5.92, 2.82], [1.52, 4.52, 4.36], [1.9, 9.57, 9.24], [6.31, 4.36, 6.58], [0.8, 3.22, 12.15], [5.34, 11.36, 5.34], [8.88, 7.77, 3.88], [10.7, 4.48, 0.03], [10.1, 5.65, 10.05], [11.59, 9.77, 8.16], [12.01, 9.9, 10.88], [9.17, 5.61, 5.4], [11.58, 3.04, 1.89], [8.2, 5.67, 0.3], [7.65, 3.76, 4.44], [3.2, 4.78, 0.26], [6.08, 3.79, 9.06], [6.42, 11.26, 8.03], [6.88, 6.26, 10.56], [2.53, 7.16, 8.71], [8.05, 8.1, 1.25], [5.73, 3.89, 11.56], [10.55, 8.93, 2.39], [8.27, 12.04, 5.8], [4.85, 10.69, 2.79], [12.12, 7.48, 9.28], [0.24, 9.66, 1.04], [7.48, 10.88, 10.29], [9.4, 10.16, 0.17], [3.99, 5.58, 10.38], [9.3, 1.48, 4.28], [7.11, 8.71, 8.29]], "N": [[2.23, 4.37, 6.33], [4.83, 1.17, 5.46], [2.04, 2.43, 4.41], [0.62, 1.56, 10.91], [6.27, 11.94, 1.78], [11.73, 5.23, 9.01], [2.88, 6.65, 1.18], [10.99, 2.15, 5.51], [2.71, 11.28, 8.29], [12.08, 11.65, 5.09], [4.5, 7.34, 4.64], [4.44, 2.09, 2.83]], "Zr": [[2.91, 2.26, 10.73], [4.87, 8.66, 10.22], [5.24, 6.86, 0.58], [1.05, 0.45, 0.65], [9.61, 3.22, 6.86], [7.4, 9.43, 5.64], [9.06, 8.4, 10.14], [12.21, 7.27, 4.33], [6.04, 10.16, 0.38], [8.71, 1.0, 8.92], [3.26, 9.05, 4.63], [10.97, 0.36, 6.86], [1.12, 2.49, 6.5], [5.89, 1.26, 9.99], [0.17, 1.2, 4.02], [10.52, 10.25, 4.95], [8.74, 3.04, 1.85], [0.21, 5.41, 7.08], [3.34, 3.93, 8.16], [1.45, 11.08, 6.41], [3.23, 0.48, 4.03], [6.39, 6.68, 5.35], [5.61, 3.81, 2.04], [2.46, 2.95, 2.24], [4.11, 3.17, 5.03], [7.73, 0.51, 0.31], [4.11, 9.62, 7.41], [0.75, 5.82, 1.73], [10.03, 7.74, 6.87], [4.57, 0.94, 0.92], [7.93, 10.68, 2.89], [8.44, 3.46, 10.63], [6.3, 1.11, 3.54], [2.06, 7.69, 11.65], [6.58, 1.79, 6.62], [5.29, 6.56, 8.22], [10.66, 1.36, 11.71], [1.03, 10.5, 3.29], [3.67, 6.07, 3.1], [8.14, 5.81, 8.15], [1.0, 5.24, 10.53], [0.92, 0.03, 9.4], [4.13, 11.47, 10.05], [10.47, 12.09, 1.98], [3.15, 6.3, 6.06], [11.68, 2.97, 9.37], [3.77, 0.7, 7.43], [10.98, 7.42, 12.18], [11.01, 4.05, 4.3], [2.88, 10.45, 0.17]]}}, "density": {"method": "The volume that VASP's r²SCAN gave after the learned potential's quench.", "known_error": "Against 31 measured amorphous metals it was 3% high on average, and its root-mean-square error in a change was 9%.", "g_per_cm3": 7.58}, "resistivity": {"method": "Calculated by the Kubo–Greenwood formula, in r²SCAN without spin, by our plane-wave PAW DFT code, at 500 eV on a shifted 3×3×3 mesh. The formula's delta function is broadened to a half-width of 0.1 eV at 1/e of its height. The conductivity is averaged over the axes. The structure is VASP's relaxed one, with no thermal motion, so the temperature enters only by the Fermi function. Spin–orbit coupling, localisation beyond the cell, and a real sample's impurities, voids and surfaces are left out.", "known_error": "It narrowly missed our bar on 93 measured amorphous metals with under 40% of Mn, Fe and Co. It was about 10% low on average, and the root-mean-square error of the logarithm was 26% (32% among films), against 53% for one constant. By a split made afterwards, the 71 that are based on transition metals give 21% against 28%, with 83% of clearly different pairs in the right order, where our bar is 85%. All ten that measure over 300 µΩ cm came out at 0.4 to 0.7 of that. Only one of the 93 held nitrogen, and none was a boride or phosphide of an early transition metal.", "cautions": ["Some of these results are doubtful; see the notes after them."], "at_300_k_microohm_cm": 158.0, "at_other_broadenings_microohm_cm": {"0.05 eV": 161.0, "0.2 eV": 151.0, "0.4 eV": 146.0}, "notes_on_the_results": {"cautions": ["In this cell, the program found no broadening at which the conductivity is level at 300 K.", "Among the checked alloys that were calculated at 100 to 200 µΩ cm, one constant did as well as this method (22%), so a small difference from another such alloy may not be real."]}}, "density_of_states": {"method": "Our sums over the same levels, in r²SCAN without spin, by our plane-wave PAW DFT code, each broadened by exp(−x²/s²) with s = 0.15 eV, and counting both spins.", "known_error": "It wasn't checked against measurements. A measured Sommerfeld coefficient is larger than the bare one, by the electrons' coupling to vibrations and spins.", "at_the_fermi_level_per_ev_and_atom": 0.8}, "run_times": ["r²SCAN ground state and Kubo–Greenwood sums in our DFT code (100 atoms): 272 s on 16 vCPUs (AMD EPYC)."]}